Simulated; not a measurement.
{"formula": "Mg2Pd5Si3", "space_group": "Cmc2_1", "property": "Bader charges", "method": {"name": "r²SCAN, with Bader's analysis of the density", "program": "our DFT code", "known_error": "In our tests on over 100 crystals, our DFT code's and VASP's mean charges of an element differed by 0.01 e in the median, and by about 0.3 e at most, in perchlorates, where our DFT code's match a calculation with all the electrons."}, "notes": ["Sites are numbered by element in the order of the structure's list, and are given only where an element's atoms differ by 0.05 e or more.", "A Bader charge is not an oxidation state: in a salt it's usually smaller, and in an alloy it also counts how the atoms share the space.", "Our own script averages the atoms' charges, and gives any maximum of the density on a bond between two like atoms of a non-metal or metalloid to those atoms.", "Electrons between the atoms, as in an electride, count as an atom's unless the density has a maximum there."], "structure": {"cell": {"a": 4.007, "b": 23.095, "c": 6.557}, "sites": [["Mg", "4a", 0, 0.0207, 0], ["Mg", "4a", 0, 0.3194, 0.1281], ["Pd", "4a", 0, 0.0985, 0.6232], ["Pd", "4a", 0, 0.2044, 0.9257], ["Pd", "4a", 0, 0.2111, 0.3565], ["Pd", "4a", 0, 0.3823, 0.4952], ["Pd", "4a", 0, 0.4472, 0.8487], ["Si", "4a", 0, 0.1135, 0.244], ["Si", "4a", 0, 0.2768, 0.6445], ["Si", "4a", 0, 0.4538, 0.217]], "relaxed_in": "r²SCAN", "starting_structure": "a calculated one from the Alexandria database"}, "values": {"mean_charges_e": {"Mg": 1.64, "Pd": -0.89, "Si": 0.39}, "charges_of_unlike_sites_e": {"Pd1": -0.98, "Pd2": -0.66, "Pd3": -1.1, "Pd4": -0.72, "Pd5": -0.98, "Si1": 0.39, "Si2": 0.6, "Si3": 0.18}, "mean_basin_volumes_Å3": {"Mg": 5.7, "Pd": 19.7, "Si": 13.9}}, "ground_state": {"method": "r²SCAN", "program": "our DFT code", "energy_above_hull_meV_per_atom": 36, "magnetic_order": "none"}, "run_times": {"this_property": ["Our DFT code, r²SCAN single point with Bader charges (20 atoms, 360 k-points): 38 s on 16 vCPUs (AMD EPYC)."]}}